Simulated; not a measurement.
{"material": "GaN with Zn on 25% of the cation sites and Si on 25% of the cation sites, stress-free", "series": ["GaN with 12 X on cation sites and 12 Si on cation sites, in a cell of 48 formula units, stress-free: the element X changes", "GaN with 12 Zn on cation sites and 12 X on cation sites, in a cell of 48 formula units, stress-free: the element X changes", "GaN with n Zn on cation sites and n Si on cation sites, in a cell of 48 formula units, stress-free: the number n changes"], "method": "Plane-wave PAW DFT in our DFT code, with static nuclei, in a neutral periodic cell of 48 formula units, Ga24Zn12Si12N48. Structures were searched with the learned potential PET-MAD, which also proposed the steps, and relaxed on r²SCAN+rVV10's forces at the k-point (¼, ¼, ¼). Values in r²SCAN, PBEsol and LDA are each relaxed again in that functional, on its own lattice, and HSE06's are single points on the r²SCAN+rVV10 structures. Energies, gaps and charges are taken on four k-points that include Γ, after a search for lower electronic states, which also tries spin in the main method, and in the others if the gap is narrow. A gap is between the last filled and the first empty level there, a defect's included. The smooth cutoff is centred at 570 eV, or 510 eV in HSE06. The cell's size and c/a are free, and it keeps its hexagonal or cubic shape. The cations are in one fixed quasi-random arrangement. Coordinations are Hoppe's effective ones, with their weighted bond lengths. The layered structure is the wurtzite's own cell, relaxed with each column's mean buckling held at zero, so it needn't be a minimum. Rock salt and zinc blende have a quasi-random arrangement of their own. Two cells' levels are lined up by the mean electrostatic potential at their N atoms. There is no vibrational, surface or interface energy.", "known_errors": ["The checks against measurements give mean differences, for r²SCAN+rVV10 unless another method is named. Our marks were set beforehand. A value's is in brackets, and changes between compositions or stresses have to be within 50% of their size, with 80% going the right way.", "The lattice constant a, against AlScN and GaScN films: 0.8% off on 13 values (mark 1%); the changes are 31% off; 9 of 9 go the right way. This met our marks.", "The ratio c/a, against AlScN, AlBN, GaScN and ZnMgO films: 0.9% off on 20 values (mark 1.5%); the changes are 33% off; 12 of 12 go the right way. This met our marks.", "The HSE06 gap, against AlScN, AlBN, AlYN and ZnMgO films: 12% off on 13 values (mark 10%); the changes are 39% off; 7 of 8 go the right way. This missed our marks.", "The dopant's share past which rock salt is lower than wurtzite, against where it first appears in films: 33% off on 4 values (mark 25%). This missed our marks. It's 49% against 35 to 40% in AlScN, 37% against 58% in ZnMgO, and 19% against 30% in AlCrN.", "Other dopants weren't checked, nor the effects of vacancies or strain.", "VASP's r²SCAN+rVV10 differs by 1% on 7 energies (of 339 meV per formula unit on average).", "In undoped crystals, on 33 energies (of 350 meV per formula unit on average), the differences from the RPA are 3% for r²SCAN+rVV10, 5% for r²SCAN, 9% for PBEsol, 6% for LDA and 4% for HSE06.", "A doped cell's stress-free phases are searched twice, the second time harder. So a lower form may remain.", "Another quasi-random arrangement of the dopants changed 36 energies between phases by 5% on average, and 27 meV per formula unit at most."], "energy_over_the_wurtzite_phase_meV_per_formula_unit": {"layered hexagonal (held flat)": {"r²SCAN+rVV10": 495.4, "r²SCAN": 500.8, "PBEsol": 457.8, "LDA": 473.0, "HSE06": 496.0, "methods_agree_on_the_sign": "yes"}, "rock salt": {"r²SCAN+rVV10": 802.3, "r²SCAN": 848.1, "PBEsol": 735.1, "LDA": 752.8, "HSE06": 831.5, "methods_agree_on_the_sign": "yes"}, "zinc blende": {"r²SCAN+rVV10": -0.6, "r²SCAN": 0.0, "PBEsol": -3.7, "LDA": -5.4, "HSE06": 5.1, "methods_agree_on_the_sign": "no"}}, "lowest_of_these": {"r²SCAN+rVV10": "zinc blende or wurtzite (within 2 meV)", "r²SCAN": "wurtzite or zinc blende (within 2 meV)", "PBEsol": "zinc blende", "LDA": "zinc blende", "HSE06": "wurtzite"}, "changes": {"from": "GaN, stress-free", "the layered hexagonal (held flat) phase's energy over the wurtzite phase's, in meV per formula unit": {"r²SCAN+rVV10": 5.2, "r²SCAN": 5.4, "PBEsol": -10.3, "LDA": -14.0, "HSE06": 6.3, "methods_agree_on_the_sign": "no"}, "the rock salt phase's energy over the wurtzite phase's, in meV per formula unit": {"r²SCAN+rVV10": -89.0, "r²SCAN": -99.0, "PBEsol": -125.4, "LDA": -127.8, "HSE06": -123.6, "methods_agree_on_the_sign": "yes"}, "the zinc blende phase's energy over the wurtzite phase's, in meV per formula unit": {"r²SCAN+rVV10": -14.3, "r²SCAN": -14.0, "PBEsol": -15.3, "LDA": -16.2, "HSE06": -13.8, "methods_agree_on_the_sign": "yes"}, "the wurtzite phase's gap, in eV": {"r²SCAN+rVV10": -0.62, "r²SCAN": -0.61, "PBEsol": -0.58, "LDA": -0.61, "HSE06": -0.53, "methods_agree_on_the_sign": "yes"}, "the wurtzite phase's last filled and first empty levels, in eV": {"HSE06": [0.85, 0.32]}}, "phases": {"wurtzite": {"search": "PET-MAD relaxed 51 starts, of which 51 kept this phase, and r²SCAN+rVV10 refined 2.", "r²SCAN+rVV10": {"a_A": 3.133, "c_A": 5.099, "c_over_a": 1.628, "mean_u": 0.3758, "least_and_most_buckling_of_a_column_A": [0.54, 0.81], "volume_per_cation_site_A3": 21.68, "by_element": {"Ga": {"coordination": 3.9, "bond_A": 1.933, "bader_charge_e": 1.68}, "Zn": {"coordination": 3.9, "bond_A": 2.007, "bader_charge_e": 1.13}, "Si": {"coordination": 3.8, "bond_A": 1.761, "bader_charge_e": 3.14}, "N": {"coordination": 3.5, "bond_A": 1.88, "bader_charge_e": -1.91}}}, "r²SCAN": {"a_A": 3.14, "c_A": 5.109}, "PBEsol": {"a_A": 3.137, "c_A": 5.11}, "LDA": {"a_A": 3.108, "c_A": 5.067}, "gap_eV": {"r²SCAN+rVV10": 1.75, "r²SCAN": 1.75, "PBEsol": 1.31, "LDA": 1.52, "HSE06": 2.73}}, "layered hexagonal (held flat)": {"r²SCAN+rVV10": {"a_A": 3.253, "c_A": 4.641, "c_over_a": 1.426, "mean_u": 0.5, "least_and_most_buckling_of_a_column_A": [0.0, 0.0], "volume_per_cation_site_A3": 21.27, "by_element": {"Ga": {"coordination": 3.6, "bond_A": 1.933, "bader_charge_e": 1.7}, "Zn": {"coordination": 3.7, "bond_A": 2.016, "bader_charge_e": 1.15}, "Si": {"coordination": 3.7, "bond_A": 1.78, "bader_charge_e": 3.12}, "N": {"coordination": 3.4, "bond_A": 1.884, "bader_charge_e": -1.92}}}, "r²SCAN": {"a_A": 3.252, "c_A": 4.694}, "PBEsol": {"a_A": 3.264, "c_A": 4.634}, "LDA": {"a_A": 3.235, "c_A": 4.588}, "gap_eV": {"r²SCAN+rVV10": 1.47, "r²SCAN": 1.48, "PBEsol": 0.98, "LDA": 1.16, "HSE06": 2.39}, "last_filled_and_first_empty_levels'_shifts_from_the_wurtzite_phase_eV": {"HSE06": [0.22, -0.12]}}, "rock salt": {"search": "PET-MAD relaxed 51 starts, of which 48 kept this phase, and r²SCAN+rVV10 refined 3.", "r²SCAN+rVV10": {"a_A": 4.178, "volume_per_cation_site_A3": 18.24, "by_element": {"Ga": {"coordination": 5.5, "bond_A": 2.08, "bader_charge_e": 1.74}, "Si": {"coordination": 5.3, "bond_A": 1.902, "bader_charge_e": 3.11}, "Zn": {"coordination": 5.7, "bond_A": 2.171, "bader_charge_e": 1.21}, "N": {"coordination": 5.0, "bond_A": 2.028, "bader_charge_e": -1.95}}}, "r²SCAN": {"a_A": 4.203}, "PBEsol": {"a_A": 4.186}, "LDA": {"a_A": 4.146}, "gap_eV": {"r²SCAN+rVV10": 1.48, "r²SCAN": 1.68, "PBEsol": 0.94, "LDA": 0.92, "HSE06": 2.35}, "last_filled_and_first_empty_levels'_shifts_from_the_wurtzite_phase_eV": {"HSE06": [-0.18, -0.56]}}, "zinc blende": {"search": "PET-MAD relaxed 51 starts, of which 51 kept this phase, and r²SCAN+rVV10 refined 2.", "r²SCAN+rVV10": {"a_A": 4.424, "volume_per_cation_site_A3": 21.64, "by_element": {"Ga": {"coordination": 3.9, "bond_A": 1.934, "bader_charge_e": 1.66}, "Si": {"coordination": 3.9, "bond_A": 1.765, "bader_charge_e": 3.14}, "Zn": {"coordination": 3.9, "bond_A": 1.999, "bader_charge_e": 1.11}, "N": {"coordination": 3.6, "bond_A": 1.88, "bader_charge_e": -1.89}}}, "r²SCAN": {"a_A": 4.433}, "PBEsol": {"a_A": 4.43}, "LDA": {"a_A": 4.39}, "gap_eV": {"r²SCAN+rVV10": 1.73, "r²SCAN": 1.73, "PBEsol": 1.3, "LDA": 1.52, "HSE06": 2.69}, "last_filled_and_first_empty_levels'_shifts_from_the_wurtzite_phase_eV": {"HSE06": [-0.06, -0.09]}}}, "r²SCAN+rVV10_structure_of_the_wurtzite_phase": {"cell_A": [[9.399, 0.0, 0.0], [0.0, 10.854, 0.0], [0.0, 0.0, 10.199]], "fractional_positions": {"Ga": "0.9997 0.9923 0.9978; 0.1721 0.2497 0.0011; 0.0039 0.9984 0.5031; 0.1715 0.2491 0.5036; 0.0013 0.1650 0.7496; 0.1668 0.4175 0.7479; 0.9970 0.6670 0.2446; 0.0054 0.5023 0.5014; 0.0040 0.6693 0.7515; 0.3280 0.1616 0.2464; 0.4967 0.4170 0.2505; 0.4942 0.2482 0.5026; 0.5002 0.9254 0.2498; 0.4983 0.9138 0.7513; 0.8353 0.2502 0.0015; 0.6650 0.0002 0.5010; 0.8367 0.2485 0.4981; 0.6647 0.1680 0.7521; 0.8335 0.4175 0.7494; 0.6641 0.4991 0.0000; 0.8304 0.9227 0.2511; 0.6636 0.5001 0.5019; 0.8349 0.7561 0.5010; 0.6633 0.6695 0.7484", "Zn": "0.0062 0.1618 0.2500; 0.1688 0.4158 0.2506; 0.1654 0.9179 0.2494; 0.1690 0.9121 0.7524; 0.3337 0.9958 0.9953; 0.3300 0.9985 0.5067; 0.3386 0.1655 0.7540; 0.5000 0.4140 0.7533; 0.3317 0.4990 0.0001; 0.3343 0.6690 0.7462; 0.6655 0.0001 0.9983; 0.8276 0.7532 0.9973", "Si": "0.0022 0.4993 0.0002; 0.1740 0.7456 0.0018; 0.1615 0.7535 0.5009; 0.5024 0.2506 0.0009; 0.4953 0.7472 0.9949; 0.3344 0.6617 0.2448; 0.3317 0.4976 0.5046; 0.5006 0.7535 0.4952; 0.6662 0.1724 0.2488; 0.8308 0.4199 0.2478; 0.6646 0.6672 0.2495; 0.8350 0.9203 0.7511", "N": "0.9913 0.9926 0.1820; 0.1711 0.2513 0.1849; 0.0029 0.1664 0.4446; 0.1791 0.4279 0.4464; 0.9835 0.9956 0.6920; 0.1626 0.2524 0.6908; 0.0007 0.1650 0.9401; 0.1490 0.4221 0.9412; 0.9784 0.4964 0.1765; 0.1801 0.7286 0.1783; 0.0093 0.6718 0.4359; 0.1605 0.8987 0.4435; 0.9963 0.5037 0.6876; 0.1610 0.7411 0.6663; 0.0201 0.6561 0.9497; 0.1588 0.8923 0.9487; 0.3380 0.9971 0.1898; 0.5145 0.2491 0.1832; 0.3340 0.1696 0.4328; 0.4874 0.4268 0.4413; 0.3389 0.9950 0.6963; 0.5098 0.2482 0.6819; 0.3508 0.1782 0.9520; 0.5050 0.4041 0.9546; 0.3420 0.5136 0.1983; 0.5016 0.7354 0.1837; 0.3346 0.6705 0.4314; 0.5080 0.9001 0.4360; 0.3311 0.4993 0.6719; 0.5076 0.7491 0.6624; 0.3346 0.6798 0.9473; 0.5057 0.8937 0.9411; 0.6674 0.0196 0.1977; 0.8109 0.2672 0.1953; 0.6654 0.1706 0.4224; 0.8352 0.4228 0.4213; 0.6788 0.9942 0.6924; 0.8324 0.2520 0.6875; 0.6582 0.1801 0.9431; 0.8447 0.4283 0.9436; 0.6768 0.5095 0.2014; 0.8140 0.7455 0.1990; 0.6517 0.6714 0.4255; 0.8319 0.9189 0.4389; 0.6752 0.5069 0.6856; 0.8336 0.7627 0.6939; 0.6433 0.6647 0.9398; 0.8347 0.9175 0.9190"}}, "run_times": ["one phase's search with PET-MAD, and its r²SCAN+rVV10 relaxations in our DFT code, 6 runs (96 atoms): 86 to 749 s each on 8 vCPUs (AMD EPYC, Intel Xeon).", "one route's r²SCAN+rVV10 relaxations and elastic bands in our DFT code, with starts and steps from PET-MAD (96 atoms): 889 s on 8 vCPUs (AMD EPYC).", "r²SCAN+rVV10 single points in our DFT code, with a search for lower electronic states and Bader charges (96 atoms): 670 s on 8 vCPUs (Intel Xeon).", "the phases, bands and saddle relaxed again in r²SCAN, in our DFT code, with steps from PET-MAD (96 atoms): 1,059 s on 8 vCPUs (Intel Xeon).", "r²SCAN single points in our DFT code, with a search for lower electronic states (96 atoms): 304 s on 8 vCPUs (Intel Xeon).", "the phases, bands and saddle relaxed again in PBEsol, in our DFT code, with steps from PET-MAD (96 atoms): 1,310 s on 8 vCPUs (Intel Xeon).", "PBEsol single points in our DFT code, with a search for lower electronic states (96 atoms): 108 s on 8 vCPUs (Intel Xeon).", "the phases, bands and saddle relaxed again in LDA, in our DFT code, with steps from PET-MAD (96 atoms): 1,185 s on 8 vCPUs (Intel Xeon).", "LDA single points in our DFT code, with a search for lower electronic states (96 atoms): 217 s on 8 vCPUs (Intel Xeon).", "HSE06 single points in our DFT code, with a search for lower electronic states (96 atoms): 2,072 s on 16 vCPUs (Intel Xeon)."]}